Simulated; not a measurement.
{"formula": "Ba3CaTa2O9", "space_group": "P-3m1", "property": "dielectric response", "method": {"name": "r²SCAN perturbation theory, at 0 K", "program": "dft", "known_error": "In our tests against measurements, in r²SCAN, electronic permittivities under 5, in transition metals' compounds, were typically 10% off (4 crystals), and static ones over 40 were from 6 to 130% too high, the largest worst (8, mostly measured at room temperature)."}, "notes": ["The indices and the reflectance, at normal incidence, hold well below the gap and above the vibrations, and the polarisability is by Clausius and Mossotti's relation. A single permittivity is a mean over directions, and the single index and the reflectance follow from the mean electronic permittivity. The principal indices are listed lowest first, and the birefringence is their spread.", "Tensors have x along a and y in the plane of a and b, and a Born tensor is that of the atom at its site's listed position, with a row for each direction of the field. An element's sites are numbered in the structure's order.", "The listed frequencies are harmonic, at Γ and transverse, with each degenerate set given once. Stability away from Γ wasn't calculated.", "The values leave out spin–orbit coupling.", "The remaining notes are on the crystal's structure and ground state.", "In a wide-gap oxide of Ti, V, Nb, Ta, Mo or W, the gap in r²SCAN is typically 0 to 15% below the measured edge of absorption, by our tests."], "structure": {"cell": {"a": 5.908, "c": 7.298}, "sites": [["Ba", "1a", 0, 0, 0], ["Ba", "2d", "1/3", "2/3", 0.3324], ["Ca", "1b", 0, 0, 0.5], ["Ta", "2d", "1/3", "2/3", 0.8316], ["O", "3e", 0.5, 0, 0], ["O", "6i", 0.1772, 0.8228, 0.687]], "relaxed_in": "r²SCAN", "starting_structure": "a calculated one from the Materials Project"}, "values": {"static_permittivity": 45.2, "electronic_permittivity": 4.21, "ionic_permittivity": 41.0, "refractive_index": 2.05, "principal_refractive_indices": [2.031, 2.062, 2.062], "birefringence": 0.031, "reflectance_below_the_gap": 0.119, "electronic_polarisability_Å3_per_formula_unit": 27.2, "static_permittivity_tensor": [[52.3, 0, 0], [0, 52.3, 0], [0, 0, 31.1]], "electronic_permittivity_tensor": [[4.25, 0, 0], [0, 4.25, 0], [0, 0, 4.12]], "born_charges_e": [{"site": "Ba1", "mean": 2.71, "tensor": [[2.98, 0, 0], [0, 2.98, 0], [0, 0, 2.17]]}, {"site": "Ba2", "mean": 2.76, "tensor": [[2.65, 0, 0], [0, 2.65, 0], [0, 0, 2.98]]}, {"site": "Ca", "mean": 3.01, "tensor": [[2.91, 0, 0], [0, 2.91, 0], [0, 0, 3.23]]}, {"site": "Ta", "mean": 6.46, "tensor": [[6.7, 0, 0], [0, 6.7, 0], [0, 0, 5.99]]}, {"site": "O1", "mean": -2.87, "tensor": [[-1.86, 0, 0], [0, -4.05, -1.5], [0, -1.32, -2.7]]}, {"site": "O2", "mean": -2.59, "tensor": [[-2.96, 0.59, -0.78], [0.59, -2.28, 0.45], [-0.82, 0.47, -2.54]]}], "infrared_active_frequencies_cm-1": [84, 86, 101, 102, 114, 175, 221, 251, 286, 300, 393, 409, 505, 554, 636, 827], "permittivity_that_each_adds": [12.3, 3.32, 3.56, 2.11, 3.0, 9.95, 2.31, 3.06, 0.05, 0.01, 0.0, 0.02, 0.39, 0.45, 0.45, 0.02], "other_optical_frequencies_cm-1": [71, 82, 84, 107, 117, 196, 235, 236, 343, 399, 627, 824], "highest_polar_longitudinal_frequency_cm-1": 836}, "measured": ["Measured: static permittivity 30 (perovskite, ceramic, microwave, 7 GHz).", "Measured: static permittivity 30 (ceramic, at microwave frequency)."], "ground_state": {"method": "r²SCAN", "program": "dft", "energy_above_hull_meV_per_atom": 0, "magnetic_order": "none"}, "notes_on_the_results": {"notes": ["Of the 41.0 that the ions add to the mean permittivity, 12.3 comes from the vibration at 84 cm⁻¹ (kinetic energy 51% Ba and 43% O), 9.95 from that at 175 cm⁻¹ (70% O and 24% Ta) and 3.56 from that at 101 cm⁻¹ (67% Ba and 32% O). The polar vibrations' mean frequency, weighted by what each adds and taken over inverse squares, is 110 cm⁻¹.", "The lowest optical vibration's kinetic energy is 100% O, and the highest one's 99% O.", "The structure's symmetry forbids piezoelectricity."]}, "run_times": {"this_property": ["r²SCAN DFPT Γ-point phonons, permittivity and Born charges with their ground state (15 atoms, 4×4×4 k-mesh, further k-points of its own for the field's response): 42 s on 16 vCPUs (Intel Xeon)."]}}